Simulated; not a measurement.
{"formula": "InHfF5", "space_group": "P2_1/c", "property": "refractive index and optical absorption", "method": {"name": "r²SCAN by independent particles, moved to HSE06's gap, without excitons, local fields, phonons or spin–orbit coupling", "program": "dft", "known_error": "In our tests on 54 crystals with direct gaps over 1.2 eV, it missed the refractive index measured below the gap by 3% on average, while Abbe numbers were about a quarter too high, and absorption near the edge was often only half the measured."}, "notes": ["The onsets rest on HSE06's gap, which is too narrow in such halides, and leave out excitons, which lower a real edge and so take back part of that error. In our tests on five, that gap lay from 1.5 eV under the measured edge of absorption to 0.3 above it.", "Coordinates of k are in the reciprocal axes of the conventional cell.", "The remaining notes are on the crystal's structure and ground state.", "The gap of a halide in r²SCAN is typically 25 to 35% too narrow, by our tests."], "structure": {"cell": {"a": 7.434, "b": 7.894, "c": 7.834, "beta": 114.32}, "sites": [["In", "4e", 0.0187, 0.0992, 0.2963], ["Hf", "4e", 0.4856, 0.6635, 0.6608], ["F", "4e", 0.1942, 0.7077, 0.5872], ["F", "4e", 0.2308, 0.2218, 0.6763], ["F", "4e", 0.3271, 0.0128, 0.9391], ["F", "4e", 0.4705, 0.7124, 0.9249], ["F", "4e", 0.4801, 0.5626, 0.2023]], "relaxed_in": "r²SCAN", "starting_structure": "a guess, made by putting other elements into another crystal's structure, and relaxing or resizing it with learned potentials"}, "values": {"refractive_index_at_long_wavelengths": 1.8, "electronic_permittivity": 3.23, "refractive_index_at_589_nm": 1.85, "refractive_index_at_589_nm_by_polarisation": {"nearly perpendicular to the bc plane": 1.79, "at 4° from c": 1.87, "along b": 1.89}, "birefringence_at_long_wavelengths": 0.062, "birefringence_at_589_nm": 0.099, "abbe_number": 19, "onset_of_direct_absorption_at_1_per_μm_eV": 4.16, "onset_above_band_gap_eV": 0.06, "onset_of_direct_absorption_at_10_per_μm_eV": 4.18, "direct_absorption_at_589_nm_per_μm": 0, "efficiency_of_an_ideal_solar_cell_0.5_μm_thick_by_direct_absorption_percent": 0.0}, "ground_state": {"method": "r²SCAN", "program": "dft", "energy_above_hull_meV_per_atom": 7, "magnetic_order": "none"}, "notes_on_the_results": {"notes": ["Every transition is moved up by 0.57 eV, which makes the least direct gap 4.16 eV, as in HSE06. The band gap in HSE06 is 4.10 eV, and without phonons nothing is absorbed between the two.", "The transition across r²SCAN's least direct gap, at the zone-boundary point k = (0.5, 0, 0), is forbidden or nearly so: its Kane energy 2|p|²/m is under 0.01 eV. The first transition at that point whose mean Kane energy is 1 eV or more lies 0.31 eV higher. But absorption is strong just above that gap, so the transition across the least direct gap doesn't describe the edge.", "Some polarisation reaches 1 per μm at 4.16 eV, and at 5.12 eV all of them do, a spread of 0.96 eV. The first polarisation lies along b and the last nearly perpendicular to the bc plane, 90° apart.", "Up to 11 eV, the mean ε₂, smoothed by 0.1 eV, has peaks of 3.2 at 4.8 eV, 3.6 at 6.9 eV and 2.6 at 10.1 eV."]}, "run_times": {"this_property": ["HSE06 single point with band energies (28 atoms, 20 k-points, bands at 10 k-points): 46 s on 16 vCPUs (AMD EPYC).", "r²SCAN single point with independent-particle optics (28 atoms, 40 k-points, 256 bands, k·p interpolation between the k-points): 3.0 min on 4 vCPUs (AMD EPYC).", "r²SCAN single point with independent-particle optics (28 atoms, 40 k-points, 1 k-point for the optics, 70 empty bands): 55 s on 4 vCPUs (AMD EPYC).", "Together these used 28 vCPU-minutes."]}}